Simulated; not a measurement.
{"formula": "Ca2LaVN4", "space_group": "Pmn2_1", "property": "orbital make-up of the electronic states", "method": {"name": "r²SCAN, with Löwdin's projections of the states", "program": "our DFT code", "known_error": "In our tests on 61 crystals, our DFT code and VASP agreed within 0.05 eV on a centre and 1 point on a share nine times in ten, but another choice of orbitals often changes a share by 10 to 60% of itself, and typically moves a centre by 0.1 eV, or by 0.3 for an early metal's d and 0.7 for a metal's p."}, "notes": ["Our DFT code projects the states on free atoms' orbitals, made orthogonal by Löwdin's method, and our own script averages over energy, so counts and shares are approximate.", "A shell's centre is the mean energy of the middle 80% of its filled states, over all its element's atoms, and its marks are the means around their 10% and 90% points. Its count includes its share of the bonds, so a formally empty shell has one too.", "What a shell has below the lowest energy that is counted, as in the 2s bands of N, O and F, is left out, so its count can be short.", "Energies are from the valence-band top, and states are counted down to −12 eV. A shell may have gaps between its marks, so its centre is a mean and needn't be a level. Weight in a distant band can pull a mark far out, and the centre too.", "The shares of the highest filled and the lowest empty state are means over any states that are degenerate with them. Those within 0.3 eV can differ, since a flatter band nearby can outweigh that state.", "The rest of the states lies in shells that aren't named, such as most elements' outer s, or in no orbital, as between the atoms. Most metals' empty p shells aren't projected on, so their neighbours' counts and shares take in part of that weight.", "The empty d shell of Ca is projected on for the shares, and not for the counts.", "The d shells of Ca and La are wide enough to take in part of the neighbours' states, so their weight in the filled states can be too high.", "The f shell of La is empty in the free atom, so its count is mixed in from other states, and its weight in the filled states depends much on the projection.", "The remaining notes are on the crystal's structure and ground state.", "The gap in r²SCAN is typically 20 to 30% too narrow, by our tests."], "structure": {"cell": {"a": 7.384, "b": 6.689, "c": 5.369}, "sites": [["Ca", "4b", 0.2435, 0.1618, 0], ["La", "2a", 0, 0.3708, 0.498], ["V", "2a", 0, 0.6851, 0.0347], ["N", "2a", 0, 0.4117, 0.979], ["N", "2a", 0, 0.6952, 0.3654], ["N", "4b", 0.2119, 0.8107, 0.9446]], "relaxed_in": "r²SCAN", "starting_structure": "a calculated one from the Alexandria database"}, "values": {"filled_shells": {"La 5d": {"electrons_per_atom": 1.6, "centre_eV": -2.14, "lower_mark_eV": -5.1, "upper_mark_eV": -0.7}, "La 4f": {"electrons_per_atom": 0.2, "centre_eV": -1.4, "lower_mark_eV": -2.8, "upper_mark_eV": -0.3}, "V 3d": {"electrons_per_atom": 3.3, "centre_eV": -2.56, "lower_mark_eV": -4.0, "upper_mark_eV": -1.9}, "N 2p": {"electrons_per_atom": 4.3, "centre_eV": -1.77, "lower_mark_eV": -2.9, "upper_mark_eV": -0.4}}, "shares_within_0.3_eV_of_the_valence_band_top_percent": {"N 2p": 83, "Ca 3d": 7, "La 5d": 3, "La 4f": 2, "V 3d": 1, "the rest": 4}, "shares_within_0.3_eV_of_the_conduction_band_bottom_percent": {"La 5d": 33, "Ca 3d": 29, "V 3d": 21, "N 2p": 11, "La 4f": 2, "the rest": 5}, "shares_of_the_highest_filled_state_percent": {"N 2p": 87, "Ca 3d": 5, "La 5d": 2, "La 4f": 1, "the rest": 5}, "shares_of_the_lowest_empty_state_percent": {"La 5d": 34, "Ca 3d": 33, "V 3d": 17, "N 2p": 12, "La 4f": 1, "the rest": 3}}, "ground_state": {"method": "r²SCAN", "program": "our DFT code", "energy_above_hull_meV_per_atom": 54, "magnetic_order": "none"}, "run_times": {"this_property": ["Our DFT code, r²SCAN single point with density of states, 2 runs (16 atoms, 80 k-points, 792-point k-mesh for the density of states): 45 to 52 s each on 16 vCPUs (AMD EPYC).", "Of these, the runs added for the analysis of the shells (methods run: r²SCAN) used 12 vCPU-minutes.", "Of these, the runs added for the analysis of the band edges (methods run: r²SCAN) used 14 vCPU-minutes.", "A calculation may also rest on runs that weren't added for it."]}}